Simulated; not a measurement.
{"material": "amorphous B₀.₅Si₀.₅O₀.₇N₀.₇ on 4H-SiC", "family": "amorphous insulators on GaN and silicon carbide", "design": {"channel": "4H-SiC", "host": "B", "guest": "Si", "share": 0.5, "nitrogen": 0.5}, "what": "one periodic stack of amorphous B₀.₅Si₀.₅O₀.₇N₀.₇ and 4H-SiC(0001), with two interfaces", "formula": "B27C120H24N43O42Si147", "method": "Quenched from the melt with the learned potential PET-MAD, and partly relaxed in r²SCAN with the channel's inner planes held. The barriers use this stack's line-up, HSE06 edges for the channel, and dielectric-dependent PBE0 edges for the vibrating glass. The channel is two mirrored halves, whose backs are capped with hydrogen and face each other across a gap.", "check_against_measurements": {"summary": "Barriers for holes were compared with 18 photoemission values from three groups, mostly of simple oxides on GaN. A change of insulator within one group's values was 0.63 eV off, against 1.03 eV for predicting no change, but among the metal oxides alone it was hardly better than predicting no change. Barriers for electrons failed the same check (1.6 eV off, no better than no change), and oxynitrides, the interface's own dipole and the other properties are unchecked.", "properties": {"barrier for holes": {"bar": "missed, with an error in a change of 0.63 eV, where 0.5 was allowed and predicting no change gives 1.03", "least_change_taken_as_resolved": "0.65 eV"}}, "failed": {"barrier for electrons": "an error in a change of 1.63 eV, against a bar of 0.50 and 1.60 for predicting no change"}}, "known_limit": "Against 12 measured cases on GaN and SiC, ten of this method's conduction edges were within about 0.8 eV, as often high as low. MgO's was about 3 eV too low, and that of an oxide of Al and Ti 1.5 eV too high. So a change in the barrier for electrons between insulators was no better than predicting none.", "caveats": ["By our own rule, a cell is partly crystallised if its cations' strongest Bragg peak is over half a perfect crystal's. Glassy ones have 0.15 to 0.4 of it, and some lie between.", "The hybrid's gaps of these glasses can miss those of real films by about 2 eV either way. Silica's is 9.9 eV against a measured 8.9 (Afanas'ev and Stesmans, 2000), and MgO's barriers on GaN are 2.3 eV for holes and 0.1 for electrons, against a measured 1.2 and 2.8 (Supardan and colleagues, 2019)."], "against_photoemission": "This very pair wasn't compared. In the check's SiO₂ on 4H-SiC, the insulator's conduction edge over the channel's valence edge is 0.13 eV above one group's measured value, and the barrier for holes is 0.88 eV above one group's measured value. Nitrogen moves the valence edge, and this design may miss by another amount.", "quench_ps": 13.8, "partly_crystallised": false, "strongest_bragg_peak_of_the_cations": 0.187, "barriers_ev": {"electrons": 2.844, "holes": 0.739}, "r2scan_gap_at_one_k_point_ev": 0.033, "largest_force_left_ev_angstrom": 0.078, "structure_from_learned_potential": {"lattice_angstrom": [[9.228, 5.328, 0.0], [-9.228, 5.328, 0.0], [0.0, 0.0, 46.552]], "sites_fractional": [["Si", 0.9978, 0.5025, 0.5886], ["Si", 0.172, 0.8348, 0.5886], ["Si", 0.0047, 0.0049, 0.588], ["Si", 0.1709, 0.3442, 0.5905], ["Si", 0.335, 0.6657, 0.5883], ["Si", 0.3386, 0.1744, 0.5895], ["Si", 0.5135, 0.5031, 0.591], ["Si", 0.6659, 0.8261, 0.5925], ["Si", 0.4966, 0.9998, 0.5917], ["Si", 0.6689, 0.3362, 0.5862], ["Si", 0.8424, 0.6783, 0.5876], ["Si", 0.8325, 0.1668, 0.5814], ["C", 0.1677, 0.6659, 0.5745], ["C", 0.3345, 0.0045, 0.5754], ["C", 0.1693, 0.1739, 0.5766], ["C", 0.3426, 0.5021, 0.5757], ["C", 0.5035, 0.8339, 0.5774], ["C", 0.5031, 0.3365, 0.5744], ["C", 0.6716, 0.6699, 0.575], ["C", 0.8312, 0.9977, 0.5763], ["C", 0.6658, 0.1655, 0.5751], ["C", 0.8365, 0.5067, 0.5749], ["C", 0.0085, 0.8408, 0.5741], ["C", 0.9994, 0.3352, 0.5747], ["Si", 0.1669, 0.6668, 0.5345], ["Si", 0.3332, 0.0007, 0.5351], ["Si", 0.1678, 0.1684, 0.5352], ["Si", 0.3356, 0.4999, 0.5352], ["Si", 0.5006, 0.8328, 0.5358], ["Si", 0.4999, 0.3344, 0.5345], ["Si", 0.6664, 0.6669, 0.5349], ["Si", 0.8318, 0.9979, 0.5343], ["Si", 0.6652, 0.1657, 0.5339], ["Si", 0.8343, 0.5021, 0.5344], ["Si", 0.0021, 0.8348, 0.5342], ["Si", 0.001, 0.3344, 0.5338], ["C", 0.1667, 0.5, 0.5212], ["C", 0.3333, 0.8333, 0.5212], ["C", 0.1667, 1.0, 0.5212], ["C", 0.3333, 0.3333, 0.5212], ["C", 0.5, 0.6667, 0.5212], ["C", 0.5, 0.1667, 0.5212], ["C", 0.6667, 0.5, 0.5212], ["C", 0.8333, 0.8333, 0.5212], ["C", 0.6667, 1.0, 0.5212], ["C", 0.8333, 0.3333, 0.5212], ["C", 0.0, 0.6667, 0.5212], ["C", 0.0, 0.1667, 0.5212], ["Si", 0.1667, 0.5, 0.4805], ["Si", 0.3333, 0.8333, 0.4805], ["Si", 0.1667, 1.0, 0.4805], ["Si", 0.3333, 0.3333, 0.4805], ["Si", 0.5, 0.6667, 0.4805], ["Si", 0.5, 0.1667, 0.4805], ["Si", 0.6667, 0.5, 0.4805], ["Si", 0.8333, 0.8333, 0.4805], ["Si", 0.6667, 1.0, 0.4805], ["Si", 0.8333, 0.3333, 0.4805], ["Si", 0.0, 0.6667, 0.4805], ["Si", 0.0, 0.1667, 0.4805], ["C", 0.1667, 0.6667, 0.467], ["C", 0.3333, 0.0, 0.467], ["C", 0.1667, 0.1667, 0.467], ["C", 0.3333, 0.5, 0.467], ["C", 0.5, 0.8333, 0.467], ["C", 0.5, 0.3333, 0.467], ["C", 0.6667, 0.6667, 0.467], ["C", 0.8333, 0.0, 0.467], ["C", 0.6667, 0.1667, 0.467], ["C", 0.8333, 0.5, 0.467], ["C", 0.0, 0.8333, 0.467], ["C", 0.0, 0.3333, 0.467], ["Si", 0.1667, 0.6667, 0.4264], ["Si", 0.3333, 0.0, 0.4264], ["Si", 0.1667, 0.1667, 0.4264], ["Si", 0.3333, 0.5, 0.4264], ["Si", 0.5, 0.8333, 0.4264], ["Si", 0.5, 0.3333, 0.4264], ["Si", 0.6667, 0.6667, 0.4264], ["Si", 0.8333, 0.0, 0.4264], ["Si", 0.6667, 0.1667, 0.4264], ["Si", 0.8333, 0.5, 0.4264], ["Si", 0.0, 0.8333, 0.4264], ["Si", 0.0, 0.3333, 0.4264], ["C", 1.0, 0.5, 0.413], ["C", 0.1667, 0.8333, 0.413], ["C", 0.0, 0.0, 0.413], ["C", 0.1667, 0.3333, 0.413], ["C", 0.3333, 0.6667, 0.413], ["C", 0.3333, 0.1667, 0.413], ["C", 0.5, 0.5, 0.413], ["C", 0.6667, 0.8333, 0.413], ["C", 0.5, 1.0, 0.413], ["C", 0.6667, 0.3333, 0.413], ["C", 0.8333, 0.6667, 0.413], ["C", 0.8333, 0.1667, 0.413], ["Si", 1.0, 0.5, 0.3723], ["Si", 0.1667, 0.8333, 0.3723], ["Si", 0.0, 0.0, 0.3723], ["Si", 0.1667, 0.3333, 0.3723], ["Si", 0.3333, 0.6667, 0.3723], ["Si", 0.3333, 0.1667, 0.3723], ["Si", 0.5, 0.5, 0.3723], ["Si", 0.6667, 0.8333, 0.3723], ["Si", 0.5, 1.0, 0.3723], ["Si", 0.6667, 0.3333, 0.3723], ["Si", 0.8333, 0.6667, 0.3723], ["Si", 0.8333, 0.1667, 0.3723], ["C", 0.1667, 0.6667, 0.3588], ["C", 0.3333, 0.0, 0.3588], ["C", 0.1667, 0.1667, 0.3588], ["C", 0.3333, 0.5, 0.3588], ["C", 0.5, 0.8333, 0.3588], ["C", 0.5, 0.3333, 0.3588], ["C", 0.6667, 0.6667, 0.3588], ["C", 0.8333, 0.0, 0.3588], ["C", 0.6667, 0.1667, 0.3588], ["C", 0.8333, 0.5, 0.3588], ["C", 0.0, 0.8333, 0.3588], ["C", 0.0, 0.3333, 0.3588], ["H", 0.1667, 0.6667, 0.3358], ["H", 0.3333, 0.0, 0.3358], ["H", 0.1667, 0.1667, 0.3358], ["H", 0.3333, 0.5, 0.3358], ["H", 0.5, 0.8333, 0.3358], ["H", 0.5, 0.3333, 0.3358], ["H", 0.6667, 0.6667, 0.3358], ["H", 0.8333, 0.0, 0.3358], ["H", 0.6667, 0.1667, 0.3358], ["H", 0.8333, 0.5, 0.3358], ["H", 0.0, 0.8333, 0.3358], ["H", 0.0, 0.3333, 0.3358], ["Si", 0.9933, 0.5011, 0.0013], ["Si", 0.163, 0.836, 0.0018], ["Si", 0.9922, 0.9961, 0.9991], ["Si", 0.1514, 0.3262, 0.9963], ["Si", 0.3281, 0.6708, 0.0022], ["Si", 0.3292, 0.1738, 0.9984], ["Si", 0.5072, 0.5066, 0.9961], ["Si", 0.6519, 0.8366, 0.9993], ["Si", 0.4911, 0.0042, 0.0023], ["Si", 0.6719, 0.3358, 0.998], ["Si", 0.8346, 0.6736, 0.0035], ["Si", 0.8258, 0.1594, 0.0025], ["C", 0.1608, 0.6667, 0.0142], ["C", 0.3267, 0.0063, 0.0139], ["C", 0.1614, 0.1688, 0.0122], ["C", 0.3294, 0.4968, 0.0096], ["C", 0.4917, 0.8365, 0.0157], ["C", 0.502, 0.3375, 0.011], ["C", 0.6623, 0.6719, 0.0128], ["C", 0.8246, 0.9941, 0.0145], ["C", 0.6638, 0.1687, 0.0142], ["C", 0.8302, 0.5025, 0.0148], ["C", 0.0002, 0.8374, 0.0151], ["C", 0.9949, 0.3329, 0.0135], ["Si", 0.1655, 0.6667, 0.0546], ["Si", 0.332, 0.0016, 0.0543], ["Si", 0.1658, 0.1677, 0.0532], ["Si", 0.3327, 0.4979, 0.0527], ["Si", 0.4994, 0.8342, 0.055], ["Si", 0.501, 0.3345, 0.053], ["Si", 0.6651, 0.6677, 0.0538], ["Si", 0.8314, 0.9981, 0.0543], ["Si", 0.6665, 0.1677, 0.0544], ["Si", 0.8322, 0.4993, 0.0547], ["Si", 0.0004, 0.8347, 0.0549], ["Si", 0.9999, 0.333, 0.0541], ["C", 0.1667, 0.5, 0.0675], ["C", 0.3333, 0.8333, 0.0675], ["C", 0.1667, 1.0, 0.0675], ["C", 0.3333, 0.3333, 0.0675], ["C", 0.5, 0.6667, 0.0675], ["C", 0.5, 0.1667, 0.0675], ["C", 0.6667, 0.5, 0.0675], ["C", 0.8333, 0.8333, 0.0675], ["C", 0.6667, 1.0, 0.0675], ["C", 0.8333, 0.3333, 0.0675], ["C", 0.0, 0.6667, 0.0675], ["C", 0.0, 0.1667, 0.0675], ["Si", 0.1667, 0.5, 0.1082], ["Si", 0.3333, 0.8333, 0.1082], ["Si", 0.1667, 1.0, 0.1082], ["Si", 0.3333, 0.3333, 0.1082], ["Si", 0.5, 0.6667, 0.1082], ["Si", 0.5, 0.1667, 0.1082], ["Si", 0.6667, 0.5, 0.1082], ["Si", 0.8333, 0.8333, 0.1082], ["Si", 0.6667, 1.0, 0.1082], ["Si", 0.8333, 0.3333, 0.1082], ["Si", 0.0, 0.6667, 0.1082], ["Si", 0.0, 0.1667, 0.1082], ["C", 0.1667, 0.6667, 0.1217], ["C", 0.3333, 0.0, 0.1217], ["C", 0.1667, 0.1667, 0.1217], ["C", 0.3333, 0.5, 0.1217], ["C", 0.5, 0.8333, 0.1217], ["C", 0.5, 0.3333, 0.1217], ["C", 0.6667, 0.6667, 0.1217], ["C", 0.8333, 0.0, 0.1217], ["C", 0.6667, 0.1667, 0.1217], ["C", 0.8333, 0.5, 0.1217], ["C", 0.0, 0.8333, 0.1217], ["C", 0.0, 0.3333, 0.1217], ["Si", 0.1667, 0.6667, 0.1623], ["Si", 0.3333, 0.0, 0.1623], ["Si", 0.1667, 0.1667, 0.1623], ["Si", 0.3333, 0.5, 0.1623], ["Si", 0.5, 0.8333, 0.1623], ["Si", 0.5, 0.3333, 0.1623], ["Si", 0.6667, 0.6667, 0.1623], ["Si", 0.8333, 0.0, 0.1623], ["Si", 0.6667, 0.1667, 0.1623], ["Si", 0.8333, 0.5, 0.1623], ["Si", 0.0, 0.8333, 0.1623], ["Si", 0.0, 0.3333, 0.1623], ["C", 1.0, 0.5, 0.1757], ["C", 0.1667, 0.8333, 0.1757], ["C", 0.0, 0.0, 0.1757], ["C", 0.1667, 0.3333, 0.1757], ["C", 0.3333, 0.6667, 0.1757], ["C", 0.3333, 0.1667, 0.1757], ["C", 0.5, 0.5, 0.1757], ["C", 0.6667, 0.8333, 0.1757], ["C", 0.5, 1.0, 0.1757], ["C", 0.6667, 0.3333, 0.1757], ["C", 0.8333, 0.6667, 0.1757], ["C", 0.8333, 0.1667, 0.1757], ["Si", 1.0, 0.5, 0.2163], ["Si", 0.1667, 0.8333, 0.2163], ["Si", 0.0, 0.0, 0.2163], ["Si", 0.1667, 0.3333, 0.2163], ["Si", 0.3333, 0.6667, 0.2163], ["Si", 0.3333, 0.1667, 0.2163], ["Si", 0.5, 0.5, 0.2163], ["Si", 0.6667, 0.8333, 0.2163], ["Si", 0.5, 1.0, 0.2163], ["Si", 0.6667, 0.3333, 0.2163], ["Si", 0.8333, 0.6667, 0.2163], ["Si", 0.8333, 0.1667, 0.2163], ["C", 0.1667, 0.6667, 0.2299], ["C", 0.3333, 0.0, 0.2299], ["C", 0.1667, 0.1667, 0.2299], ["C", 0.3333, 0.5, 0.2299], ["C", 0.5, 0.8333, 0.2299], ["C", 0.5, 0.3333, 0.2299], ["C", 0.6667, 0.6667, 0.2299], ["C", 0.8333, 0.0, 0.2299], ["C", 0.6667, 0.1667, 0.2299], ["C", 0.8333, 0.5, 0.2299], ["C", 0.0, 0.8333, 0.2299], ["C", 0.0, 0.3333, 0.2299], ["H", 0.1667, 0.6667, 0.2529], ["H", 0.3333, 0.0, 0.2529], ["H", 0.1667, 0.1667, 0.2529], ["H", 0.3333, 0.5, 0.2529], ["H", 0.5, 0.8333, 0.2529], ["H", 0.5, 0.3333, 0.2529], ["H", 0.6667, 0.6667, 0.2529], ["H", 0.8333, 0.0, 0.2529], ["H", 0.6667, 0.1667, 0.2529], ["H", 0.8333, 0.5, 0.2529], ["H", 0.0, 0.8333, 0.2529], ["H", 0.0, 0.3333, 0.2529], ["Si", 0.6329, 0.4199, 0.6452], ["N", 0.1482, 0.4738, 0.7154], ["O", 0.7439, 0.7507, 0.9254], ["O", 0.3642, 0.5975, 0.7817], ["O", 0.2967, 0.7944, 0.7735], ["O", 0.4495, 0.1531, 0.9259], ["N", 0.2623, 0.4273, 0.8233], ["O", 0.3296, 0.6838, 0.9673], ["B", 0.772, 0.5005, 0.7988], ["N", 0.3812, 0.3106, 0.8621], ["Si", 0.6748, 0.691, 0.8104], ["Si", 0.5019, 0.6938, 0.7607], ["N", 0.4828, 0.0618, 0.696], ["Si", 0.4674, 0.5195, 0.9256], ["O", 0.7577, 0.8479, 0.7151], ["Si", 0.9381, 0.1007, 0.9484], ["Si", 0.1026, 0.4197, 0.8313], ["N", 0.2256, 0.9858, 0.8708], ["N", 0.6977, 0.4667, 0.7735], ["N", 0.1934, 0.598, 0.8204], ["N", 0.5181, 0.2655, 0.6647], ["O", 0.9851, 0.9106, 0.8994], ["Si", 0.8092, 0.0387, 0.8076], ["Si", 0.1996, 0.1355, 0.7393], ["N", 0.8644, 0.4581, 0.7274], ["B", 0.4186, 0.8887, 0.7586], ["N", 0.3798, 0.3358, 0.9177], ["Si", 0.3236, 0.9168, 0.6443], ["O", 0.7485, 0.4972, 0.9288], ["N", 0.8029, 0.6337, 0.8151], ["B", 0.2886, 0.5555, 0.8064], ["O", 0.9817, 0.3311, 0.8069], ["B", 0.8352, 0.1294, 0.7653], ["N", 0.0082, 0.4929, 0.6254], ["N", 0.8708, 0.1744, 0.7356], ["Si", 0.7915, 0.3978, 0.9483], ["Si", 0.2989, 0.9741, 0.8375], ["O", 0.1333, 0.7151, 0.7349], ["N", 0.87, 0.0648, 0.8435], ["O", 0.9338, 0.7354, 0.7133], ["B", 0.9927, 0.1815, 0.8581], ["O", 0.097, 0.1566, 0.8686], ["N", 0.1271, 0.7696, 0.9134], ["N", 0.5912, 0.4536, 0.7193], ["O", 0.1792, 0.8217, 0.6236], ["O", 0.4255, 0.6465, 0.9273], ["O", 0.1899, 0.8226, 0.8225], ["O", 0.3422, 0.8285, 0.6714], ["N", 0.7562, 0.1518, 0.7897], ["N", 0.0537, 0.5894, 0.6821], ["B", 0.3827, 0.1695, 0.65], ["B", 0.6008, 0.6483, 0.8674], ["Si", 0.9375, 0.5383, 0.6545], ["N", 0.683, 0.7992, 0.6299], ["O", 0.9831, 0.9972, 0.6226], ["B", 0.434, 0.3855, 0.8878], ["O", 0.628, 0.6784, 0.7772], ["N", 0.9815, 0.9914, 0.9638], ["B", 0.1438, 0.8013, 0.94], ["O", 0.4203, 0.3302, 0.8025], ["Si", 0.6913, 0.4141, 0.74], ["Si", 0.8249, 0.8836, 0.9027], ["Si", 0.1653, 0.4782, 0.6314], ["N", 0.4889, 0.6486, 0.7258], ["O", 0.3316, 0.2009, 0.9637], ["Si", 0.4105, 0.4144, 0.8313], ["B", 0.5911, 0.9649, 0.9529], ["B", 0.7657, 0.9091, 0.8478], ["O", 0.9144, 0.8785, 0.6712], ["O", 0.5755, 0.901, 0.6911], ["O", 0.8522, 0.6785, 0.9691], ["O", 0.8062, 0.4003, 0.8103], ["B", 0.1298, 0.5082, 0.6877], ["B", 0.5011, 0.0723, 0.9379], ["Si", 0.7502, 0.1368, 0.9055], ["B", 0.591, 0.6491, 0.6448], ["N", 0.5522, 0.5145, 0.6281], ["N", 0.8532, 0.307, 0.9248], ["B", 0.4049, 0.0637, 0.7208], ["N", 0.5997, 0.8374, 0.9629], ["N", 0.785, 0.5253, 0.6625], ["Si", 0.9138, 0.8717, 0.7065], ["B", 0.4541, 0.7222, 0.9523], ["N", 0.5657, 0.6391, 0.6752], ["B", 0.5826, 0.1971, 0.6821], ["N", 0.4716, 0.0236, 0.8401], ["O", 0.3506, 0.2114, 0.6237], ["O", 0.4073, 0.9928, 0.7449], ["N", 0.0929, 0.2964, 0.9574], ["N", 0.7126, 0.8605, 0.8192], ["Si", 0.6001, 0.7717, 0.7006], ["B", 0.1577, 0.7213, 0.763], ["Si", 0.7295, 0.6232, 0.945], ["O", 0.3189, 0.125, 0.7197], ["Si", 0.0772, 0.8393, 0.8857], ["O", 0.3112, 0.6347, 0.623], ["O", 0.5323, 0.8624, 0.7596], ["N", 0.5551, 0.5881, 0.8382], ["B", 0.2088, 0.385, 0.7186], ["N", 0.9713, 0.4891, 0.9643], ["N", 0.7145, 0.8095, 0.8721], ["N", 0.7013, 0.1596, 0.8736], ["O", 0.1662, 0.447, 0.6645], ["O", 0.7311, 0.2469, 0.6869], ["N", 0.9644, 0.7125, 0.8622], ["Si", 0.4881, 0.5109, 0.705], ["B", 0.0014, 0.1521, 0.7315], ["Si", 0.2305, 0.1381, 0.8578], ["N", 0.5537, 0.5368, 0.9591], ["O", 0.8165, 0.1319, 0.9676], ["N", 0.8556, 0.0544, 0.9146], ["O", 0.0606, 0.6583, 0.7849], ["N", 0.5976, 0.0289, 0.9251], ["N", 0.0224, 0.0265, 0.7255], ["B", 0.1514, 0.6975, 0.8093], ["O", 0.6731, 0.3363, 0.6202], ["B", 0.4656, 0.9262, 0.6859], ["O", 0.2844, 0.0341, 0.6588], ["Si", 0.7944, 0.2739, 0.7207], ["Si", 0.9921, 0.6204, 0.7145], ["B", 0.8411, 0.2989, 0.8018], ["Si", 0.006, 0.3782, 0.9447], ["Si", 0.8627, 0.8477, 0.6387], ["N", 0.5341, 0.542, 0.8907], ["O", 0.1677, 0.8367, 0.9668], ["O", 0.8945, 0.0488, 0.7773], ["B", 0.5858, 0.0922, 0.8567], ["B", 0.3082, 0.1882, 0.7982], ["O", 0.875, 0.717, 0.6218], ["N", 0.4802, 0.9992, 0.6265], ["O", 0.3208, 0.3901, 0.7017], ["O", 0.2502, 0.1325, 0.7721], ["B", 0.8894, 0.674, 0.8393], ["O", 0.0232, 0.3251, 0.86], ["O", 0.6499, 0.2401, 0.7398], ["N", 0.2515, 0.0974, 0.8233], ["N", 0.1479, 0.2648, 0.7383], ["B", 0.3828, 0.2273, 0.9359], ["N", 0.4946, 0.0109, 0.9663]]}, "structure_after_r2scan": {"lattice_angstrom": [[9.228, 5.328, 0.0], [-9.228, 5.328, 0.0], [0.0, 0.0, 46.552]], "sites_fractional": [["Si", 0.998, 0.5002, 0.5882], ["Si", 0.172, 0.8326, 0.5884], ["Si", 0.0045, 0.0022, 0.5881], ["Si", 0.1712, 0.3406, 0.5896], ["Si", 0.3349, 0.6631, 0.5884], ["Si", 0.3392, 0.1714, 0.5895], ["Si", 0.5141, 0.5004, 0.5907], ["Si", 0.6665, 0.8236, 0.5926], ["Si", 0.4972, 0.9978, 0.5915], ["Si", 0.6694, 0.3337, 0.586], ["Si", 0.8427, 0.6755, 0.5876], ["Si", 0.8332, 0.1654, 0.5815], ["C", 0.1681, 0.6643, 0.5746], ["C", 0.3349, 0.0023, 0.5754], ["C", 0.1697, 0.1706, 0.5767], ["C", 0.3431, 0.5006, 0.5754], ["C", 0.5035, 0.8319, 0.5776], ["C", 0.5032, 0.3338, 0.5744], ["C", 0.6719, 0.6679, 0.575], ["C", 0.8317, 0.9961, 0.5764], ["C", 0.6661, 0.1637, 0.5749], ["C", 0.8364, 0.5043, 0.5749], ["C", 0.0084, 0.8386, 0.5742], ["C", 0.0003, 0.3336, 0.5744], ["Si", 0.1668, 0.6665, 0.5345], ["Si", 0.3332, 0.0003, 0.5351], ["Si", 0.1678, 0.1676, 0.5352], ["Si", 0.3361, 0.4997, 0.5351], ["Si", 0.5006, 0.8323, 0.5359], ["Si", 0.5, 0.334, 0.5345], ["Si", 0.6664, 0.6665, 0.5349], ["Si", 0.8317, 0.9979, 0.5344], ["Si", 0.6653, 0.1652, 0.534], ["Si", 0.8344, 0.5019, 0.5344], ["Si", 0.0024, 0.8346, 0.5343], ["Si", 0.0007, 0.3338, 0.5337], ["C", 0.1667, 0.5, 0.5212], ["C", 0.3333, 0.8333, 0.5212], ["C", 0.1667, 1.0, 0.5212], ["C", 0.3333, 0.3333, 0.5212], ["C", 0.5, 0.6667, 0.5212], ["C", 0.5, 0.1667, 0.5212], ["C", 0.6667, 0.5, 0.5212], ["C", 0.8333, 0.8333, 0.5212], ["C", 0.6667, 1.0, 0.5212], ["C", 0.8333, 0.3333, 0.5212], ["C", 0.0, 0.6667, 0.5212], ["C", 0.0, 0.1667, 0.5212], ["Si", 0.1667, 0.5, 0.4805], ["Si", 0.3333, 0.8333, 0.4805], ["Si", 0.1667, 1.0, 0.4805], ["Si", 0.3333, 0.3333, 0.4805], ["Si", 0.5, 0.6667, 0.4805], ["Si", 0.5, 0.1667, 0.4805], ["Si", 0.6667, 0.5, 0.4805], ["Si", 0.8333, 0.8333, 0.4805], ["Si", 0.6667, 1.0, 0.4805], ["Si", 0.8333, 0.3333, 0.4805], ["Si", 0.0, 0.6667, 0.4805], ["Si", 0.0, 0.1667, 0.4805], ["C", 0.1667, 0.6667, 0.467], ["C", 0.3333, 0.0, 0.467], ["C", 0.1667, 0.1667, 0.467], ["C", 0.3333, 0.5, 0.467], ["C", 0.5, 0.8333, 0.467], ["C", 0.5, 0.3333, 0.467], ["C", 0.6667, 0.6667, 0.467], ["C", 0.8333, 0.0, 0.467], ["C", 0.6667, 0.1667, 0.467], ["C", 0.8333, 0.5, 0.467], ["C", 0.0, 0.8333, 0.467], ["C", 0.0, 0.3333, 0.467], ["Si", 0.1667, 0.6667, 0.4264], ["Si", 0.3333, 0.0, 0.4264], ["Si", 0.1667, 0.1667, 0.4264], ["Si", 0.3333, 0.5, 0.4264], ["Si", 0.5, 0.8333, 0.4264], ["Si", 0.5, 0.3333, 0.4264], ["Si", 0.6667, 0.6667, 0.4264], ["Si", 0.8333, 0.0, 0.4264], ["Si", 0.6667, 0.1667, 0.4264], ["Si", 0.8333, 0.5, 0.4264], ["Si", 0.0, 0.8333, 0.4264], ["Si", 0.0, 0.3333, 0.4264], ["C", 1.0, 0.5, 0.413], ["C", 0.1667, 0.8333, 0.413], ["C", 0.0, 0.0, 0.413], ["C", 0.1667, 0.3333, 0.413], ["C", 0.3333, 0.6667, 0.413], ["C", 0.3333, 0.1667, 0.413], ["C", 0.5, 0.5, 0.413], ["C", 0.6667, 0.8333, 0.413], ["C", 0.5, 1.0, 0.413], ["C", 0.6667, 0.3333, 0.413], ["C", 0.8333, 0.6667, 0.413], ["C", 0.8333, 0.1667, 0.413], ["Si", 1.0, 0.5, 0.3723], ["Si", 0.1667, 0.8333, 0.3723], ["Si", 0.0, 0.0, 0.3723], ["Si", 0.1667, 0.3333, 0.3723], ["Si", 0.3333, 0.6667, 0.3723], ["Si", 0.3333, 0.1667, 0.3723], ["Si", 0.5, 0.5, 0.3723], ["Si", 0.6667, 0.8333, 0.3723], ["Si", 0.5, 1.0, 0.3723], ["Si", 0.6667, 0.3333, 0.3723], ["Si", 0.8333, 0.6667, 0.3723], ["Si", 0.8333, 0.1667, 0.3723], ["C", 0.1667, 0.6667, 0.3588], ["C", 0.3333, 0.0, 0.3588], ["C", 0.1667, 0.1667, 0.3588], ["C", 0.3333, 0.5, 0.3588], ["C", 0.5, 0.8333, 0.3588], ["C", 0.5, 0.3333, 0.3588], ["C", 0.6667, 0.6667, 0.3588], ["C", 0.8333, 0.0, 0.3588], ["C", 0.6667, 0.1667, 0.3588], ["C", 0.8333, 0.5, 0.3588], ["C", 0.0, 0.8333, 0.3588], ["C", 0.0, 0.3333, 0.3588], ["H", 0.1667, 0.6667, 0.3358], ["H", 0.3333, 0.0, 0.3358], ["H", 0.1667, 0.1667, 0.3358], ["H", 0.3333, 0.5, 0.3358], ["H", 0.5, 0.8333, 0.3358], ["H", 0.5, 0.3333, 0.3358], ["H", 0.6667, 0.6667, 0.3358], ["H", 0.8333, 0.0, 0.3358], ["H", 0.6667, 0.1667, 0.3358], ["H", 0.8333, 0.5, 0.3358], ["H", 0.0, 0.8333, 0.3358], ["H", 0.0, 0.3333, 0.3358], ["Si", 0.994, 0.4986, 0.0011], ["Si", 0.1635, 0.8333, 0.0017], ["Si", 0.9938, 0.9935, 0.9992], ["Si", 0.153, 0.3242, 0.9965], ["Si", 0.3287, 0.668, 0.002], ["Si", 0.3299, 0.1707, 0.9986], ["Si", 0.5076, 0.5032, 0.9962], ["Si", 0.653, 0.8333, 0.999], ["Si", 0.492, 0.0012, 0.0019], ["Si", 0.6725, 0.333, 0.9984], ["Si", 0.8356, 0.6705, 0.0033], ["Si", 0.827, 0.1563, 0.0021], ["C", 0.1617, 0.6646, 0.014], ["C", 0.3275, 0.0036, 0.0137], ["C", 0.1625, 0.1665, 0.0123], ["C", 0.3304, 0.4951, 0.0097], ["C", 0.4925, 0.834, 0.0154], ["C", 0.5021, 0.3347, 0.0112], ["C", 0.6637, 0.6692, 0.0127], ["C", 0.826, 0.9919, 0.0145], ["C", 0.6649, 0.1656, 0.0139], ["C", 0.8309, 0.5001, 0.0148], ["C", 0.0006, 0.8343, 0.015], ["C", 0.9953, 0.3305, 0.0134], ["Si", 0.1655, 0.6662, 0.0545], ["Si", 0.3321, 0.001, 0.0542], ["Si", 0.1659, 0.1672, 0.0532], ["Si", 0.3327, 0.4974, 0.0527], ["Si", 0.4994, 0.8338, 0.0548], ["Si", 0.501, 0.334, 0.053], ["Si", 0.6655, 0.6674, 0.0537], ["Si", 0.8314, 0.9975, 0.0542], ["Si", 0.6667, 0.1671, 0.0543], ["Si", 0.8324, 0.499, 0.0546], ["Si", 0.0005, 0.8343, 0.0547], ["Si", 0.9997, 0.3325, 0.054], ["C", 0.1667, 0.5, 0.0675], ["C", 0.3333, 0.8333, 0.0675], ["C", 0.1667, 1.0, 0.0675], ["C", 0.3333, 0.3333, 0.0675], ["C", 0.5, 0.6667, 0.0675], ["C", 0.5, 0.1667, 0.0675], ["C", 0.6667, 0.5, 0.0675], ["C", 0.8333, 0.8333, 0.0675], ["C", 0.6667, 1.0, 0.0675], ["C", 0.8333, 0.3333, 0.0675], ["C", 0.0, 0.6667, 0.0675], ["C", 0.0, 0.1667, 0.0675], ["Si", 0.1667, 0.5, 0.1082], ["Si", 0.3333, 0.8333, 0.1082], ["Si", 0.1667, 1.0, 0.1082], ["Si", 0.3333, 0.3333, 0.1082], ["Si", 0.5, 0.6667, 0.1082], ["Si", 0.5, 0.1667, 0.1082], ["Si", 0.6667, 0.5, 0.1082], ["Si", 0.8333, 0.8333, 0.1082], ["Si", 0.6667, 1.0, 0.1082], ["Si", 0.8333, 0.3333, 0.1082], ["Si", 0.0, 0.6667, 0.1082], ["Si", 0.0, 0.1667, 0.1082], ["C", 0.1667, 0.6667, 0.1217], ["C", 0.3333, 0.0, 0.1217], ["C", 0.1667, 0.1667, 0.1217], ["C", 0.3333, 0.5, 0.1217], ["C", 0.5, 0.8333, 0.1217], ["C", 0.5, 0.3333, 0.1217], ["C", 0.6667, 0.6667, 0.1217], ["C", 0.8333, 0.0, 0.1217], ["C", 0.6667, 0.1667, 0.1217], ["C", 0.8333, 0.5, 0.1217], ["C", 0.0, 0.8333, 0.1217], ["C", 0.0, 0.3333, 0.1217], ["Si", 0.1667, 0.6667, 0.1623], ["Si", 0.3333, 0.0, 0.1623], ["Si", 0.1667, 0.1667, 0.1623], ["Si", 0.3333, 0.5, 0.1623], ["Si", 0.5, 0.8333, 0.1623], ["Si", 0.5, 0.3333, 0.1623], ["Si", 0.6667, 0.6667, 0.1623], ["Si", 0.8333, 0.0, 0.1623], ["Si", 0.6667, 0.1667, 0.1623], ["Si", 0.8333, 0.5, 0.1623], ["Si", 0.0, 0.8333, 0.1623], ["Si", 0.0, 0.3333, 0.1623], ["C", 1.0, 0.5, 0.1757], ["C", 0.1667, 0.8333, 0.1757], ["C", 0.0, 0.0, 0.1757], ["C", 0.1667, 0.3333, 0.1757], ["C", 0.3333, 0.6667, 0.1757], ["C", 0.3333, 0.1667, 0.1757], ["C", 0.5, 0.5, 0.1757], ["C", 0.6667, 0.8333, 0.1757], ["C", 0.5, 1.0, 0.1757], ["C", 0.6667, 0.3333, 0.1757], ["C", 0.8333, 0.6667, 0.1757], ["C", 0.8333, 0.1667, 0.1757], ["Si", 1.0, 0.5, 0.2163], ["Si", 0.1667, 0.8333, 0.2163], ["Si", 0.0, 0.0, 0.2163], ["Si", 0.1667, 0.3333, 0.2163], ["Si", 0.3333, 0.6667, 0.2163], ["Si", 0.3333, 0.1667, 0.2163], ["Si", 0.5, 0.5, 0.2163], ["Si", 0.6667, 0.8333, 0.2163], ["Si", 0.5, 1.0, 0.2163], ["Si", 0.6667, 0.3333, 0.2163], ["Si", 0.8333, 0.6667, 0.2163], ["Si", 0.8333, 0.1667, 0.2163], ["C", 0.1667, 0.6667, 0.2299], ["C", 0.3333, 0.0, 0.2299], ["C", 0.1667, 0.1667, 0.2299], ["C", 0.3333, 0.5, 0.2299], ["C", 0.5, 0.8333, 0.2299], ["C", 0.5, 0.3333, 0.2299], ["C", 0.6667, 0.6667, 0.2299], ["C", 0.8333, 0.0, 0.2299], ["C", 0.6667, 0.1667, 0.2299], ["C", 0.8333, 0.5, 0.2299], ["C", 0.0, 0.8333, 0.2299], ["C", 0.0, 0.3333, 0.2299], ["H", 0.1667, 0.6667, 0.2529], ["H", 0.3333, 0.0, 0.2529], ["H", 0.1667, 0.1667, 0.2529], ["H", 0.3333, 0.5, 0.2529], ["H", 0.5, 0.8333, 0.2529], ["H", 0.5, 0.3333, 0.2529], ["H", 0.6667, 0.6667, 0.2529], ["H", 0.8333, 0.0, 0.2529], ["H", 0.6667, 0.1667, 0.2529], ["H", 0.8333, 0.5, 0.2529], ["H", 0.0, 0.8333, 0.2529], ["H", 0.0, 0.3333, 0.2529], ["Si", 0.6347, 0.4139, 0.645], ["N", 0.18, 0.4786, 0.714], ["O", 0.7469, 0.7446, 0.9255], ["O", 0.3719, 0.5773, 0.7819], ["O", 0.3024, 0.7725, 0.7729], ["O", 0.4514, 0.1469, 0.9254], ["N", 0.2722, 0.4062, 0.8234], ["O", 0.3295, 0.6772, 0.967], ["B", 0.7819, 0.4859, 0.7991], ["N", 0.3949, 0.2957, 0.8628], ["Si", 0.6837, 0.6763, 0.8111], ["Si", 0.5111, 0.6763, 0.7618], ["N", 0.486, 0.0514, 0.6952], ["Si", 0.467, 0.5108, 0.9257], ["O", 0.7656, 0.8425, 0.715], ["Si", 0.9452, 0.0985, 0.9488], ["Si", 0.1152, 0.4018, 0.8322], ["N", 0.2291, 0.9629, 0.8704], ["N", 0.7053, 0.4493, 0.7737], ["N", 0.2038, 0.5793, 0.8212], ["N", 0.5211, 0.2604, 0.6651], ["O", 0.9905, 0.896, 0.8994], ["Si", 0.821, 0.0248, 0.8074], ["Si", 0.2069, 0.1243, 0.7398], ["N", 0.8696, 0.4401, 0.7271], ["B", 0.4235, 0.8671, 0.7581], ["N", 0.3794, 0.3271, 0.9179], ["Si", 0.3243, 0.9128, 0.6441], ["O", 0.7488, 0.4909, 0.9283], ["N", 0.8104, 0.6161, 0.8153], ["B", 0.2976, 0.5352, 0.8069], ["O", 0.991, 0.3144, 0.808], ["B", 0.843, 0.1144, 0.7648], ["N", 0.0095, 0.486, 0.6252], ["N", 0.8766, 0.1597, 0.7348], ["Si", 0.7933, 0.3927, 0.9478], ["Si", 0.3013, 0.9501, 0.8376], ["O", 0.1335, 0.6972, 0.7353], ["N", 0.8795, 0.053, 0.8434], ["O", 0.9337, 0.7198, 0.713], ["B", 0.0048, 0.1657, 0.8583], ["O", 0.1075, 0.1367, 0.8677], ["N", 0.1287, 0.7491, 0.9139], ["N", 0.605, 0.4441, 0.719], ["O", 0.18, 0.8196, 0.6235], ["O", 0.4226, 0.6356, 0.927], ["O", 0.1942, 0.8017, 0.8217], ["O", 0.3431, 0.8207, 0.6706], ["N", 0.767, 0.1388, 0.7893], ["N", 0.0537, 0.5719, 0.6826], ["B", 0.3843, 0.1642, 0.6503], ["B", 0.6081, 0.6385, 0.868], ["Si", 0.9388, 0.5263, 0.6545], ["N", 0.684, 0.7939, 0.6303], ["O", 0.9818, 0.9928, 0.6228], ["B", 0.4392, 0.3754, 0.8885], ["O", 0.6377, 0.6596, 0.7777], ["N", 0.9859, 0.9865, 0.9638], ["B", 0.1448, 0.7887, 0.9403], ["O", 0.436, 0.3157, 0.8032], ["Si", 0.6989, 0.3986, 0.7402], ["Si", 0.8321, 0.8755, 0.9029], ["Si", 0.1652, 0.469, 0.6311], ["N", 0.5017, 0.6318, 0.7267], ["O", 0.3337, 0.1936, 0.9638], ["Si", 0.4231, 0.3989, 0.8321], ["B", 0.5888, 0.9553, 0.9522], ["B", 0.7757, 0.8962, 0.8477], ["O", 0.9196, 0.8694, 0.6713], ["O", 0.5683, 0.8807, 0.6929], ["O", 0.8528, 0.6729, 0.9688], ["O", 0.8181, 0.3869, 0.8101], ["B", 0.1372, 0.4986, 0.6872], ["B", 0.5051, 0.0682, 0.9377], ["Si", 0.7591, 0.1302, 0.9063], ["B", 0.5955, 0.6432, 0.6448], ["N", 0.5553, 0.5097, 0.628], ["N", 0.8571, 0.3033, 0.9239], ["B", 0.4111, 0.0503, 0.721], ["N", 0.5991, 0.8302, 0.962], ["N", 0.7884, 0.518, 0.6624], ["Si", 0.9199, 0.8608, 0.7066], ["B", 0.4529, 0.7127, 0.952], ["N", 0.5744, 0.6303, 0.6755], ["B", 0.5849, 0.1882, 0.6816], ["N", 0.4741, 0.9927, 0.8405], ["O", 0.352, 0.2051, 0.624], ["O", 0.4102, 0.9681, 0.7434], ["N", 0.0951, 0.2919, 0.9573], ["N", 0.7255, 0.8475, 0.8188], ["Si", 0.6064, 0.7599, 0.7016], ["B", 0.1622, 0.6994, 0.7633], ["Si", 0.7295, 0.6157, 0.945], ["O", 0.3316, 0.1182, 0.7213], ["Si", 0.0798, 0.8201, 0.8869], ["O", 0.3088, 0.627, 0.6231], ["O", 0.5395, 0.8442, 0.7598], ["N", 0.5644, 0.5755, 0.8385], ["B", 0.2232, 0.3756, 0.7181], ["N", 0.9709, 0.4832, 0.9639], ["N", 0.7233, 0.7992, 0.8721], ["N", 0.7042, 0.138, 0.8733], ["O", 0.1628, 0.43, 0.664], ["O", 0.7331, 0.2342, 0.6863], ["N", 0.9699, 0.6938, 0.8629], ["Si", 0.5, 0.5003, 0.7045], ["B", 0.0087, 0.1406, 0.7308], ["Si", 0.2457, 0.1236, 0.8585], ["N", 0.5542, 0.5314, 0.959], ["O", 0.8199, 0.1255, 0.9671], ["N", 0.8654, 0.0493, 0.9143], ["O", 0.0668, 0.6328, 0.7852], ["N", 0.602, 0.0252, 0.9246], ["N", 0.0318, 0.015, 0.7253], ["B", 0.1573, 0.6742, 0.8097], ["O", 0.6738, 0.3308, 0.62], ["B", 0.4655, 0.9125, 0.6858], ["O", 0.2862, 0.0291, 0.6595], ["Si", 0.7959, 0.2548, 0.7202], ["Si", 0.9934, 0.6068, 0.7149], ["B", 0.8527, 0.2842, 0.8019], ["Si", 0.0093, 0.3748, 0.9445], ["Si", 0.8644, 0.8428, 0.6389], ["N", 0.5368, 0.5327, 0.8911], ["O", 0.1691, 0.8335, 0.9665], ["O", 0.9025, 0.033, 0.7765], ["B", 0.5881, 0.0678, 0.857], ["B", 0.3213, 0.1755, 0.7987], ["O", 0.8756, 0.7121, 0.622], ["N", 0.4811, 0.9976, 0.6266], ["O", 0.3327, 0.3785, 0.7007], ["O", 0.255, 0.123, 0.7729], ["B", 0.8944, 0.6554, 0.84], ["O", 0.0371, 0.3099, 0.861], ["O", 0.6499, 0.2231, 0.7391], ["N", 0.2691, 0.0826, 0.8236], ["N", 0.1561, 0.2553, 0.7372], ["B", 0.3839, 0.2198, 0.9362], ["N", 0.4961, 0.005, 0.9658]]}, "definitions": "The barrier for holes is the channel's valence edge less the insulator's, and that for electrons is the insulator's conduction edge less the channel's. By our own rule, the glass's valence edge passes over one filled level for every 20 anions, which in oxides usually puts it 0.2 to 0.7 eV under the highest, and with nitrogen can put it further. Its conduction edge passes over up to as many empty levels that are spread over fewer than ten atoms.", "run_times": ["r²SCAN and HSE06 on the channel's crystal (8 atoms): 8 s on 16 vCPUs (Intel Xeon).", "melt, quench and vibrations of the glass with PET-MAD, 6 runs (134 atoms): 2,692 to 3,942 s each on 4 vCPUs (AMD EPYC).", "r²SCAN relaxation of the glass in the DFT code, 6 runs (134 atoms): 124 to 502 s each on 16 vCPUs (AMD EPYC, Intel Xeon).", "levels of the glass in the DFT code, once with HSE06 and twice with dielectric-dependent PBE0, 6 runs (134 atoms): 276 to 557 s each on 16 vCPUs (AMD EPYC, Intel Xeon).", "melt and quench of the insulator on the channel with PET-MAD, 10 runs (307 atoms): 1,153 to 1,946 s each on 16 vCPUs (AMD EPYC, Intel Xeon).", "r²SCAN relaxation of the stack in the DFT code, 10 runs (403 atoms): 193 to 441 s each on 16 vCPUs (AMD EPYC, Intel Xeon)."]}